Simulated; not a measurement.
{"formula": "La2PdAu", "space_group": "Pmc2_1", "property": "electric field gradients and quadrupole couplings", "method": {"name": "r²SCAN", "program": "our DFT code", "known_error": "These runs use's own PAW data, which differ from the ground state's."}, "notes": ["The gradients are for atoms at rest. Vzz is the tensor's principal value of largest size. A coupling is the size of eQVzz/h, for the isotope's tabulated quadrupole moment Q (Stone, IAEA, INDC(NDS)-0833, 2021). A site's number counts its element's sites in the structure's order.", "Spin–orbit coupling is left out, which can move the gradients at and beside Au. In our tests it moved some heavy elements' by next to nothing, and Bi's in Bi₂Se₃ by over half."], "caution": "Some of these results are doubtful; see the notes after them.", "values": {"sites": {"La1": {"Vzz_1e21_V_per_m2": 9.36, "asymmetry": 0.08, "isotope": "139La", "quadrupole_coupling_size_MHz": 46.6, "highest_NQR_line_MHz": 9.99}, "La2": {"Vzz_1e21_V_per_m2": 8.15, "asymmetry": 0.62, "isotope": "139La", "quadrupole_coupling_size_MHz": 40.6, "highest_NQR_line_MHz": 8.36}, "Pd": {"Vzz_1e21_V_per_m2": -6.79, "asymmetry": 0.37, "isotope": "105Pd", "quadrupole_coupling_size_MHz": 108, "highest_NQR_line_MHz": 31.7}, "Au": {"Vzz_1e21_V_per_m2": -15.6, "asymmetry": 0.72, "Vzz_axis": "along a", "isotope": "197Au", "quadrupole_coupling_size_MHz": 207, "highest_NQR_line_MHz": 112}}}, "structure": {"cell": {"a": 4.807, "b": 5.837, "c": 7.595}, "sites": [["La", "2a", 0, 0.1149, 0], ["La", "2b", 0.5, 0.3942, 0.3728], ["Pd", "2a", 0, 0.3991, 0.6435], ["Au", "2b", 0.5, 0.102, 0.7251]], "relaxed_in": "r²SCAN", "starting_structure": "a guess, made by putting other elements into a known structure and scaling its cell"}, "ground_state": {"method": "r²SCAN", "program": "our DFT code", "energy_above_hull_meV_per_atom": 4, "magnetic_order": "none"}, "notes_on_the_results": {"notes": ["By Löwdin's projections in our DFT code, Au's d orbitals hold 9.56 electrons, and dxy + dx²−y² − (dxz + dyz)/2 − dz² is 0.00, with z along the axis of Vzz. These counts move charge from anions to cations, so they compare only between sites with like neighbours, and to about 0.03 electron. A positive imbalance makes Vzz more positive, but uneven p orbitals, which aren't counted, often outweigh it.", "The gradient at Pd is what is left of large parts that cancel. In our repeats of gradients over 0.3 × 10²¹ V/m² that passed our other checks, our DFT code's and VASP's sizes differed by over a quarter at 3 of 36 sites of Pd.", "The gradient at Au is less sure than the known error says. Those of linear gold(I) were 11 to 38% too small, and those of square-planar gold(III) up to 1.9 mm/s off, most of all where the measured one is near zero.", "At La1, La2 and Pd, a coarser mesh of k-points may change the gradient by up to a quarter, or by 0.04 × 10²¹ V/m² where it is small."]}, "run_times": {"this_property": ["Our DFT code, r²SCAN single point with electric field gradients (8 atoms, 1,872 k-points): 39 s on 16 vCPUs (Intel Xeon).", "Our DFT code, r²SCAN single point with electric field gradients on a coarser k-mesh as a check (8 atoms, 864 k-points): 2.1 min on 4 vCPUs (Intel Xeon).", "Our DFT code, r²SCAN single point (8 atoms, 420 k-points): 90 s on 4 vCPUs (Intel Xeon).", "Together these used 25 vCPU-minutes."]}}